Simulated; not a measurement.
{"material": "amorphous B₀.₈Ge₀.₂O₁.₃₇N₀.₁₅ on InGaAs₂", "family": "amorphous insulators on silicon, germanium and other cubic channels", "design": {"channel": "InGaAs2", "host": "B", "guest": "Ge", "share": 0.2, "nitrogen": 0.1}, "what": "one cell of amorphous B₀.₈Ge₀.₂O₁.₃₇N₀.₁₅", "formula": "B40Ge10N8O68", "method": "Quenched from the melt with the learned potential PET-MAD, which also gave the vibrations, and relaxed with its cell in r²SCAN (our DFT code). The gap with vibrations is from one snapshot, so its difference from the gap at rest is noisy. A gap is at Γ. It passes over one filled level for every 20 anions, and up to as many empty ones that are spread over fewer than ten atoms. The optical permittivity is from r²SCAN in VASP.", "check_against_measurements": {"summary": "This method failed its check, against internal photoemission from one group on 12 channels and photoemission from seven groups on silicon. Between channels, a change in the insulator's conduction edge over the channel's valence edge was 0.68 eV off (root mean square), where 0.5 was allowed and predicting no change gives 0.70. A change of insulator was 0.69 eV off for electrons, against 0.64, and 0.87 for holes, against 0.92. Without silica, both were about twice as far off as predicting no change. Against internal photoemission, the conduction edges of insulators other than silica lay 0.5 eV too low on silicon, on average, and 0.5 eV too high on germanium. Barriers for holes were 0.7 eV too high on average, and Al₂O₃'s and HfO₂'s on silicon 0.9 to 2.3 eV too high. Nine of the alloy channels weren't compared, SiGe among them. The channel's gap, which the barrier for electrons subtracts, is unchecked, as are the density, the permittivity and the bonds.", "properties": {}}, "caveats": ["By our own rule, a cell is partly crystallised if its cations' strongest Bragg peak is over half a perfect crystal's. Glassy ones have 0.15 to 0.4 of it, and some lie between.", "The hybrid's gaps of these glasses can miss those of real films by about 2 eV either way. Silica's is 9.9 eV against a measured 8.9 (Afanas'ev and Stesmans, 2000)."], "quench_ps": 13.8, "partly_crystallised": false, "density_g_cm3": 2.147, "optical_permittivity_zz": 2.239, "gap_ev": {"r2scan": 4.361, "hse06": 5.496, "dielectric_dependent_pbe0": 8.208, "dielectric_dependent_pbe0_with_vibrations": 7.948}, "cations": {"B": {"anions_around": 3.0, "median_bond_angstrom": 1.371}, "Ge": {"anions_around": 4.0, "median_bond_angstrom": 1.773}}, "largest_force_left_ev_angstrom": 0.053, "structure_from_learned_potential": {"lattice_angstrom": [[12.352, 0.0, 0.0], [0.0, 12.352, 0.0], [0.0, 0.0, 12.352]], "sites_fractional": [["B", 0.9289, 0.7131, 0.6673], ["Ge", 0.637, 0.5864, 0.6874], ["B", 0.0773, 0.8415, 0.3941], ["O", 0.044, 0.7619, 0.9834], ["O", 0.5923, 0.5223, 0.0578], ["O", 0.2375, 0.9238, 0.6528], ["B", 0.9928, 0.4376, 0.5437], ["O", 0.1558, 0.5391, 0.7254], ["N", 0.8715, 0.037, 0.1009], ["O", 0.7403, 0.9946, 0.2406], ["B", 0.5698, 0.0226, 0.0834], ["B", 0.5514, 0.7408, 0.1815], ["O", 0.7227, 0.1606, 0.3316], ["N", 0.3043, 0.2988, 0.1215], ["B", 0.517, 0.4385, 0.0588], ["B", 0.6828, 0.9676, 0.796], ["B", 0.0906, 0.9942, 0.2775], ["O", 0.3595, 0.5006, 0.8182], ["Ge", 0.288, 0.3791, 0.8223], ["O", 0.6784, 0.2188, 0.5103], ["Ge", 0.244, 0.907, 0.8036], ["B", 0.5749, 0.613, 0.1143], ["O", 0.5225, 0.9967, 0.3331], ["B", 0.5377, 0.3677, 0.4201], ["O", 0.7486, 0.8819, 0.799], ["O", 0.4196, 0.1552, 0.3039], ["O", 0.2864, 0.4534, 0.4563], ["O", 0.3052, 0.4365, 0.267], ["Ge", 0.1839, 0.2802, 0.0421], ["O", 0.0537, 0.2911, 0.1052], ["O", 0.5159, 0.5193, 0.7061], ["B", 0.1644, 0.4513, 0.6562], ["O", 0.571, 0.9458, 0.8337], ["O", 0.9804, 0.7189, 0.7644], ["O", 0.3872, 0.9292, 0.8115], ["B", 0.3515, 0.4411, 0.3657], ["O", 0.9829, 0.3772, 0.8449], ["N", 0.1737, 0.3465, 0.9105], ["O", 0.5284, 0.8389, 0.2245], ["O", 0.7032, 0.0692, 0.7646], ["O", 0.4782, 0.6718, 0.1305], ["B", 0.6719, 0.2309, 0.3994], ["B", 0.6147, 0.2833, 0.574], ["O", 0.8533, 0.5069, 0.7984], ["O", 0.9883, 0.5533, 0.925], ["Ge", 0.3085, 0.1953, 0.225], ["B", 0.9879, 0.3323, 0.3784], ["B", 0.4693, 0.9887, 0.7827], ["O", 0.7615, 0.8325, 0.5257], ["B", 0.2504, 0.5931, 0.1086], ["B", 0.1214, 0.183, 0.3663], ["B", 0.487, 0.0763, 0.2644], ["O", 0.3621, 0.6312, 0.6769], ["O", 0.076, 0.9089, 0.4833], ["O", 0.6161, 0.8089, 0.9635], ["O", 0.1796, 0.701, 0.5723], ["O", 0.0508, 0.2069, 0.8347], ["O", 0.0451, 0.2451, 0.4174], ["B", 0.9713, 0.0373, 0.1258], ["O", 0.6786, 0.0237, 0.0618], ["O", 0.1671, 0.1365, 0.0154], ["B", 0.7409, 0.7444, 0.5873], ["B", 0.082, 0.7121, 0.5246], ["O", 0.5458, 0.3574, 0.531], ["O", 0.0974, 0.4573, 0.1809], ["O", 0.0791, 0.7349, 0.4144], ["B", 0.7363, 0.0509, 0.3354], ["B", 0.562, 0.8942, 0.3139], ["O", 0.627, 0.8449, 0.3886], ["B", 0.1764, 0.4702, 0.4528], ["B", 0.108, 0.123, 0.8161], ["N", 0.0763, 0.0337, 0.1633], ["O", 0.2012, 0.6105, 0.2081], ["O", 0.2057, 0.234, 0.3188], ["O", 0.9821, 0.7025, 0.5724], ["Ge", 0.1841, 0.7658, 0.955], ["O", 0.6159, 0.2717, 0.6841], ["Ge", 0.5924, 0.1621, 0.7645], ["O", 0.4595, 0.4207, 0.1487], ["B", 0.1713, 0.0765, 0.1095], ["B", 0.0401, 0.3643, 0.1875], ["N", 0.212, 0.7602, 0.8081], ["Ge", 0.9567, 0.6906, 0.9022], ["Ge", 0.7152, 0.7593, 0.8712], ["O", 0.2197, 0.9043, 0.9506], ["O", 0.5067, 0.9615, 0.014], ["B", 0.9442, 0.4802, 0.8565], ["O", 0.9424, 0.4013, 0.4522], ["B", 0.1048, 0.0149, 0.475], ["B", 0.1741, 0.0122, 0.6557], ["O", 0.2542, 0.6749, 0.0325], ["B", 0.5617, 0.8994, 0.9438], ["N", 0.1101, 0.4506, 0.5499], ["B", 0.7649, 0.0222, 0.134], ["O", 0.1262, 0.5089, 0.3628], ["O", 0.9697, 0.3425, 0.2702], ["O", 0.4833, 0.0772, 0.7213], ["O", 0.7372, 0.4923, 0.6477], ["B", 0.709, 0.8902, 0.4469], ["O", 0.2648, 0.0703, 0.1698], ["O", 0.5205, 0.0834, 0.1596], ["B", 0.8392, 0.4834, 0.6898], ["O", 0.6478, 0.6826, 0.1682], ["O", 0.3902, 0.2816, 0.8462], ["O", 0.9306, 0.4588, 0.6338], ["O", 0.1315, 0.0675, 0.57], ["B", 0.1518, 0.5222, 0.2544], ["O", 0.0783, 0.8853, 0.2924], ["O", 0.2965, 0.4967, 0.0818], ["O", 0.5622, 0.2108, 0.8924], ["B", 0.4851, 0.2931, 0.9041], ["O", 0.2231, 0.3638, 0.6931], ["O", 0.8173, 0.713, 0.664], ["B", 0.4126, 0.551, 0.7333], ["O", 0.8269, 0.7245, 0.9455], ["O", 0.6487, 0.6525, 0.8129], ["O", 0.5111, 0.3778, 0.9662], ["N", 0.1081, 0.0647, 0.3694], ["B", 0.0704, 0.3167, 0.8633], ["O", 0.6101, 0.3118, 0.3558], ["Ge", 0.2242, 0.6636, 0.7017], ["B", 0.3433, 0.4174, 0.1551], ["O", 0.461, 0.4303, 0.3765], ["O", 0.7432, 0.9944, 0.4305], ["N", 0.1573, 0.0396, 0.7722], ["O", 0.6446, 0.6896, 0.5879]]}, "structure_after_r2scan": {"lattice_angstrom": [[12.253, 0.039, -0.101], [0.039, 12.196, -0.344], [-0.101, -0.344, 12.22]], "sites_fractional": [["B", 0.9189, 0.7196, 0.6776], ["Ge", 0.6272, 0.5941, 0.6785], ["B", 0.0772, 0.8305, 0.3927], ["O", 0.0432, 0.7584, 0.9933], ["O", 0.5799, 0.55, 0.086], ["O", 0.2585, 0.9243, 0.6399], ["B", 0.9865, 0.4406, 0.5207], ["O", 0.1436, 0.549, 0.719], ["N", 0.8931, 0.014, 0.0963], ["O", 0.7719, 0.9913, 0.2478], ["B", 0.5894, 0.0281, 0.1113], ["B", 0.5143, 0.7561, 0.236], ["O", 0.7508, 0.1642, 0.3408], ["N", 0.3071, 0.2861, 0.0945], ["B", 0.5174, 0.4562, 0.0627], ["B", 0.6788, 0.9697, 0.8269], ["B", 0.1053, 0.9714, 0.2701], ["O", 0.3546, 0.5246, 0.8097], ["Ge", 0.2882, 0.398, 0.8095], ["O", 0.6846, 0.2175, 0.518], ["Ge", 0.2525, 0.9127, 0.7862], ["B", 0.5525, 0.6337, 0.1548], ["O", 0.5213, 0.0312, 0.3619], ["B", 0.5325, 0.3518, 0.4199], ["O", 0.7433, 0.8815, 0.8247], ["O", 0.4019, 0.1658, 0.2939], ["O", 0.283, 0.4509, 0.4445], ["O", 0.3059, 0.4225, 0.2541], ["Ge", 0.1868, 0.2762, 0.0075], ["O", 0.0579, 0.2681, 0.0739], ["O", 0.5016, 0.5321, 0.6818], ["B", 0.16, 0.461, 0.642], ["O", 0.5698, 0.9531, 0.8738], ["O", 0.9791, 0.7213, 0.7718], ["O", 0.3866, 0.9229, 0.8431], ["B", 0.3507, 0.4312, 0.356], ["O", 0.9875, 0.3754, 0.802], ["N", 0.1727, 0.3639, 0.8914], ["O", 0.4839, 0.853, 0.2852], ["O", 0.6959, 0.0683, 0.788], ["O", 0.4482, 0.6742, 0.1866], ["B", 0.6862, 0.2298, 0.4067], ["B", 0.603, 0.2682, 0.577], ["O", 0.8494, 0.5062, 0.7798], ["O", 0.9877, 0.5445, 0.9127], ["Ge", 0.2998, 0.1817, 0.1928], ["B", 0.987, 0.3199, 0.3535], ["B", 0.4682, 0.9864, 0.8181], ["O", 0.7596, 0.8526, 0.5531], ["B", 0.2529, 0.5842, 0.099], ["B", 0.1186, 0.1689, 0.3418], ["B", 0.4888, 0.0976, 0.2794], ["O", 0.3488, 0.652, 0.6722], ["O", 0.0808, 0.9074, 0.4798], ["O", 0.6128, 0.7979, 0.981], ["O", 0.1599, 0.7181, 0.5829], ["O", 0.0751, 0.2083, 0.7973], ["O", 0.0429, 0.2332, 0.396], ["B", 0.9954, 0.0042, 0.1155], ["O", 0.6946, 0.0245, 0.0742], ["O", 0.1851, 0.1394, 0.9421], ["B", 0.7327, 0.7612, 0.6041], ["B", 0.0624, 0.7167, 0.5302], ["O", 0.5247, 0.3299, 0.5292], ["O", 0.1012, 0.4367, 0.1585], ["O", 0.0615, 0.7261, 0.4175], ["B", 0.7619, 0.0524, 0.3429], ["B", 0.5409, 0.9207, 0.3586], ["O", 0.612, 0.8756, 0.4301], ["B", 0.172, 0.4682, 0.4373], ["B", 0.1424, 0.1286, 0.8382], ["N", 0.1019, 0.9971, 0.1518], ["O", 0.195, 0.5997, 0.1945], ["O", 0.1852, 0.2174, 0.2728], ["O", 0.9621, 0.7117, 0.5766], ["Ge", 0.1833, 0.7698, 0.9695], ["O", 0.5996, 0.2586, 0.6876], ["Ge", 0.5846, 0.1624, 0.7811], ["O", 0.4653, 0.4084, 0.1429], ["B", 0.2059, 0.9852, 0.093], ["B", 0.043, 0.342, 0.1612], ["N", 0.2082, 0.7778, 0.8219], ["Ge", 0.9549, 0.6838, 0.9068], ["Ge", 0.7105, 0.7532, 0.8821], ["O", 0.2223, 0.9055, 0.0101], ["O", 0.5173, 0.9541, 0.0594], ["B", 0.9445, 0.4751, 0.8321], ["O", 0.9405, 0.3944, 0.4267], ["B", 0.1165, 0.012, 0.4691], ["B", 0.1887, 0.0147, 0.65], ["O", 0.2586, 0.6668, 0.0247], ["B", 0.5644, 0.8943, 0.9775], ["N", 0.1044, 0.4571, 0.5339], ["B", 0.789, 0.0135, 0.1388], ["O", 0.1219, 0.4998, 0.3443], ["O", 0.9717, 0.3237, 0.2431], ["O", 0.4749, 0.0692, 0.7515], ["O", 0.7247, 0.4981, 0.6299], ["B", 0.7107, 0.91, 0.4721], ["O", 0.2921, 0.0472, 0.1297], ["O", 0.5519, 0.1, 0.1887], ["B", 0.8303, 0.4884, 0.6686], ["O", 0.618, 0.7142, 0.2106], ["O", 0.3969, 0.3055, 0.8347], ["O", 0.9182, 0.4702, 0.6051], ["O", 0.15, 0.0698, 0.5629], ["B", 0.148, 0.5087, 0.2361], ["O", 0.0899, 0.8629, 0.2883], ["O", 0.3059, 0.489, 0.071], ["O", 0.5619, 0.2336, 0.9046], ["B", 0.4877, 0.3213, 0.901], ["O", 0.2298, 0.3801, 0.6735], ["O", 0.8065, 0.7221, 0.6815], ["B", 0.4029, 0.5694, 0.7216], ["O", 0.8242, 0.7134, 0.9534], ["O", 0.6376, 0.6506, 0.8134], ["O", 0.5154, 0.4163, 0.9559], ["N", 0.1202, 0.0514, 0.3595], ["B", 0.0783, 0.3173, 0.8284], ["O", 0.6172, 0.3036, 0.3605], ["Ge", 0.2105, 0.6749, 0.7072], ["B", 0.3481, 0.4048, 0.1422], ["O", 0.4606, 0.4179, 0.3722], ["O", 0.7627, 0.9998, 0.4392], ["N", 0.1691, 0.0352, 0.7677], ["O", 0.6356, 0.7074, 0.5941]]}, "run_times": ["r²SCAN and HSE06 on the channel's crystal in our DFT code (8 atoms): 279 s on 16 vCPUs (AMD EPYC).", "melt, quench and vibrations of the glass with PET-MAD, 6 runs (126 atoms): 2,555 to 2,864 s each on 4 vCPUs (AMD EPYC).", "r²SCAN relaxation of the glass in our DFT code, 6 runs (126 atoms): 350 to 715 s each on 16 vCPUs (AMD EPYC, Intel Xeon).", "levels of the glass in our DFT code, once with HSE06 and twice with dielectric-dependent PBE0, 6 runs (126 atoms): 288 to 702 s each on 16 vCPUs (AMD EPYC, Intel Xeon).", "melt and quench of the insulator on the channel with PET-MAD, 10 runs (276 atoms): 742 to 2,547 s each on 16 vCPUs (AMD EPYC, Intel Xeon).", "r²SCAN relaxation of the stack in our DFT code, 10 runs (276 atoms): 318 to 1,086 s each on 16 vCPUs (AMD EPYC, Intel Xeon)."]}